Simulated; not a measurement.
{"formula": "NaSr2Cd2Sb3", "space_group": "Pnma", "property": "refractive index and optical absorption", "method": {"name": "r²SCAN+rVV10 by independent particles, moved to HSE06's gap, without excitons, local fields, phonons or spin–orbit coupling", "program": "dft", "known_error": "In our tests on 54 crystals with direct gaps over 1.2 eV, it missed the refractive index measured below the gap by 3% on average, while Abbe numbers were about a quarter too high, and absorption near the edge was often only half the measured."}, "notes": ["If p, d or f levels of Sb form a band edge, spin–orbit coupling mixes them, which can brighten a weak or forbidden transition, though not one that parity forbids.", "The remaining notes are on the crystal's structure and ground state.", "Without spin–orbit coupling, a narrow gap in r²SCAN+rVV10 of a compound of Sb, Te, Hg or Tl can be too wide as well as too narrow.", "With spin–orbit coupling a gap in r²SCAN+rVV10 is usually too narrow, so it needn't be nearer the real one than the gap without."], "caution": "Some of these results are doubtful; see the notes after them.", "values": {"refractive_index_at_long_wavelengths": 3.41, "electronic_permittivity": 11.6, "refractive_index_at_589_nm": 4.16, "refractive_index_at_589_nm_by_polarisation": {"along a": 4.23, "along b": 4.09, "along c": 4.16}, "birefringence_at_long_wavelengths": 0.083, "birefringence_at_589_nm": 0.14, "abbe_number": null, "onset_of_direct_absorption_at_1_per_μm_eV": 1.03, "onset_above_band_gap_eV": 0.3, "onset_of_direct_absorption_at_10_per_μm_eV": 1.73, "direct_absorption_at_589_nm_per_μm": 15, "efficiency_of_an_ideal_solar_cell_0.5_μm_thick_by_direct_absorption_percent": 19.3}, "structure": {"cell": {"a": 12.626, "b": 4.769, "c": 16.154}, "sites": [["Na", "4c", 0.0982, 0.25, 0.0528], ["Sr", "4c", 0.1261, 0.25, 0.7868], ["Sr", "4c", 0.3933, 0.25, 0.9271], ["Cd", "4c", 0.144, 0.25, 0.2836], ["Cd", "4c", 0.1932, 0.25, 0.5803], ["Sb", "4c", 0.3019, 0.25, 0.4241], ["Sb", "4c", 0.3688, 0.25, 0.6917], ["Sb", "4c", 0.4286, 0.25, 0.1312]], "relaxed_in": "r²SCAN+rVV10", "starting_structure": "a calculated one from the Materials Cloud three-dimensional crystals database, as copied in the data set Massive Atomic Diversity"}, "ground_state": {"method": "r²SCAN+rVV10", "program": "dft", "energy_above_hull_meV_per_atom": 0, "magnetic_order": "none"}, "notes_on_the_results": {"notes": ["Every transition is moved up by 0.21 eV, which makes the least direct gap 0.73 eV, as in HSE06. That is also its band gap.", "The transition across r²SCAN+rVV10's least direct gap, at Γ, is forbidden or nearly so: its Kane energy 2|p|²/m is under 0.01 eV. The first transition at that point whose mean Kane energy is 1 eV or more lies 0.19 eV higher.", "The polarisations' onsets lie close together: their spread, from where one reaches 1 per μm to where all do, is 0.07 eV.", "Up to 8 eV, the mean ε₂, smoothed by 0.1 eV, has a peak of 19 at 3.2 eV.", "Light of 589 nm lies above the direct gap, so the index there is the real part of a complex one, which we haven't tested and which can change fast with the wavelength. The mean index rises by 0.3542 from 656 to 486 nm, for an Abbe number of 8.9, which doesn't count, since the crystal absorbs at or near those wavelengths.", "Sunlight (AM1.5G) offers 59.0 mA/cm² above the band gap of 0.73 eV, of which a film 500 nm thick on a mirror, with no reflection at its front, absorbs 47.1. With only the radiative loss of a perfect absorber with that gap, a film's efficiency would be 19.3%.", "Spin–orbit coupling, which is left out, narrows the least direct gap by 0.20 eV, and may move the onsets by as much.", "The onsets share the error of HSE06's gap. In our tests on 27 semiconductors to which it gave under 1 eV, HSE06 missed the measured gap by 0.2 eV on average.", "The remaining notes are on the crystal's structure and ground state.", "The ground state's band edges weren't searched for again with spin–orbit coupling, so its gap with that may be too wide."]}, "run_times": {"this_property": ["HSE06 single point with band energies (32 atoms, 6 k-points, bands at 4 k-points): 56 s on 32 vCPUs (AMD EPYC).", "r²SCAN+rVV10 single point with independent-particle optics (32 atoms, 40 k-points, 20-point k-mesh for the optics, 437 bands, k·p interpolation between the k-points): 1.9 min on 16 vCPUs (AMD EPYC).", "r²SCAN+rVV10 single point with independent-particle optics (32 atoms, 40 k-points, 1 k-point for the optics, 91 empty bands): 54 s on 16 vCPUs (AMD EPYC).", "Together these used 75 vCPU-minutes."]}}